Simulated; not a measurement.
{"formula": "Zn2GeSiP4", "space_group": "I-4", "property": "infrared spectrum", "method": {"name": "r²SCAN, from the harmonic vibrations at Γ and the Born charges", "program": "dft", "known_error": "In our tests of r²SCAN on 200 measured infrared and Raman lines of 41 crystals, half of the frequencies were within 1.6% and nine in ten within 7%, soft ones worst, but no intensity was compared with a measurement."}, "notes": ["By symmetry, the optical modes are 3A, seen in Raman spectra alone; and 6B + 6E, seen in both Raman and infrared spectra.", "The lines are at their harmonic, transverse frequencies. Stability away from Γ wasn't calculated. Only some are described one by one, mostly the strongest. Intensities are areas, averaged over directions and for a mole of the formula as it's written. A relative one has the largest as 100. Brackets give the direction of the field that is absorbed. Only the main shares of the kinetic energy are given. A line with no motion named may still stretch bonds.", "The remaining notes are on the crystal's structure and ground state.", "The gap in r²SCAN is typically 20 to 30% too narrow, by our tests."], "values": {"infrared_active_lines": 12, "strongest_line_cm-1": 471, "its_intensity_km_per_mol": 822, "total_intensity_km_per_mol": 2261, "highest_polar_longitudinal_frequency_cm-1": 487, "lines": [{"frequency_cm-1": 106, "symmetry": "E (⊥ c)", "relative_intensity": 0, "raman_active": true, "kinetic_energy": "Zn 69%, P 20%"}, {"frequency_cm-1": 236, "symmetry": "E (⊥ c)", "relative_intensity": 13, "raman_active": true, "kinetic_energy": "Zn 38%, P 27%, Si 23%"}, {"frequency_cm-1": 289, "symmetry": "B (∥ c)", "relative_intensity": 10, "raman_active": true, "kinetic_energy": "Ge 30%, P 28%, Zn 21%"}, {"frequency_cm-1": 327, "symmetry": "E (⊥ c)", "relative_intensity": 21, "raman_active": true, "kinetic_energy": "P 81%, Zn 19%"}, {"frequency_cm-1": 345, "symmetry": "B (∥ c)", "relative_intensity": 36, "raman_active": true, "kinetic_energy": "P 80%"}, {"frequency_cm-1": 372, "symmetry": "E (⊥ c)", "relative_intensity": 46, "raman_active": true, "kinetic_energy": "P 74%, Ge 23%", "motion": "stretches Ge–P"}, {"frequency_cm-1": 471, "symmetry": "E (⊥ c)", "relative_intensity": 100, "raman_active": true, "kinetic_energy": "Si 57%, P 42%", "motion": "stretches Si–P"}, {"frequency_cm-1": 473, "symmetry": "B (∥ c)", "relative_intensity": 46, "raman_active": true, "kinetic_energy": "Si 53%, P 47%", "motion": "stretches Si–P"}], "all_absorbing_lines_cm-1": [106, 126, 140, 161, 236, 289, 327, 345, 372, 392, 471, 473], "their_relative_intensities": [0, 0, 0, 1, 13, 10, 21, 36, 46, 2, 100, 46]}, "structure": {"cell": {"a": 5.412, "c": 10.595}, "sites": [["Zn", "2a", 0, 0, 0], ["Zn", "2c", 0, 0.5, 0.25], ["Ge", "2b", 0, 0, 0.5], ["Si", "2d", 0, 0.5, 0.75], ["P", "8g", 0.2395, 0.2562, 0.6277]], "relaxed_in": "r²SCAN", "starting_structure": "a calculated one from the Open Quantum Materials Database"}, "ground_state": {"method": "r²SCAN", "program": "dft", "energy_above_hull_meV_per_atom": 0, "magnetic_order": "none"}, "notes_on_the_results": {"notes": ["The Born charges, as means over directions and each element's atoms, are 1.62 for Zn, 2.18 for Ge, 2.13 for Si and −1.88 for P."]}, "run_times": {"this_property": ["r²SCAN DFPT Γ-point phonons, permittivity and Born charges with their ground state (8 atoms, 5×5×5 k-mesh, 6×6×6 k-mesh for the field's response in a reduced basis): 2.5 min on 16 vCPUs (AMD EPYC)."]}}